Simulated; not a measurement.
{"formula": "Mn2Mo3O8", "space_group": "P6_3mc", "property": "relaxed structure and ground state", "method": {"name": "revPBE", "program": "dft", "in_general": "The crystal is relaxed with density functional theory in a plane-wave PAW code, using revPBE, a GGA functional, with spin. DFT starts from a learned potential's guess (PET-MAD or PET-OMat) where that lies near the starting structure, and from the starting structure too where the guess goes far. A few collinear magnetic orders are tried wherever a moment survives, and the relaxation keeps the starting symmetry unless such an order lowers it. All this is at 0 K, for perfectly ordered crystals, without zero-point energy, spin–orbit coupling, a Hubbard U or long-range dispersion forces."}, "structure": {"cell": {"a": 5.851, "c": 10.388}, "sites": [["Mn", "2b", "1/3", "2/3", 0], ["Mn", "2b", "1/3", "2/3", 0.4358], ["Mo", "6c", 0.1452, 0.8548, 0.7011], ["O", "2a", 0, 0, 0.0645], ["O", "2b", "1/3", "2/3", 0.8032], ["O", "6c", 0.1641, 0.8359, 0.3155], ["O", "6c", 0.4883, 0.5117, 0.59]], "relaxed_in": "revPBE", "starting_structure": "a measured one from the Crystallography Open Database", "before_relaxation": {"space_group": "P6_3mc", "cell": {"a": 5.8, "c": 10.242}, "sites": [["Mn", "2b", "1/3", "2/3", 0], ["Mn", "2b", "1/3", "2/3", 0.4382], ["Mo", "6c", 0.1459, 0.8541, 0.702], ["O", "2a", 0, 0, 0.0642], ["O", "2b", "1/3", "2/3", 0.8036], ["O", "6c", 0.1646, 0.8354, 0.3166], ["O", "6c", 0.4874, 0.5126, 0.5918]]}}, "values": {"volume_Å3_per_atom": 11.84, "density_g_per_cm3": 5.67, "formation_energy_eV_per_atom": -1.673, "band_gap_eV": 0.86, "least_direct_gap_eV": 0.95, "magnetic_order": "ferrimagnetic", "net_spin_moment_μB_per_formula_unit": 0.0, "largest_atomic_spin_moment_μB": 4.02}, "measured": ["Measured at an unlisted temperature: a = 5.800 Å and c = 10.242 Å (Abe et al., Journal of Solid State Chemistry, 2009; COD 1563739). The relaxed volume is 3.2% larger. In the measured cell, the relaxed fractional coordinates put every atom within 0.02 Å of its measured place."], "notes_on_the_results": {"notes": ["Relaxed Mn₂Mo₃O₈: space group P6_3mc, 26 atoms in the primitive cell, 11.84 Å³ per atom, 5.67 g/cm³", "Neighbours: Mn1 has 4 O at 2.04 Å [MnO₄ tetrahedron, angles 101 to 117°]. Mn2 has 6 O (3 at 2.12 and 3 at 2.24 Å) [MnO₆ octahedron, angles 75 to 98°]. Mo has 6 O at 1.97 to 2.18 Å and 2 Mo at 2.55 Å [MoO₆ octahedron, uneven bonds, angles 79 to 101°]. O1 has 3 Mo at 2.04 Å. O2 has 1 Mn at 2.04 Å and 3 Mo at 2.18 Å. O3 has 2 Mo at 1.97 Å and 1 Mn at 2.12 Å. O4 has 2 Mn at 2.04 and 2.24 Å and 2 Mo at 2.11 Å. The shortest Mn–Mo distance is 3.35 Å and Mn–Mn 3.44 Å.", "DFT ends in this structure from the starting structure. From a learned potential's guess it ends with 20 of the 26 atoms over 0.15 Å from their places here, by up to 0.50 Å for O, in a cell that is strained by up to 5%. That is 1063 meV higher for all 26 atoms together, though on another k-mesh.", "Formation energy: −1.673 eV per atom, from α-Mn (space group I-43m, taken as ferrimagnetic, unlike the real metal), bcc Mo (space group Im-3m) and O₂ molecules.", "Magnetism: ferrimagnetic, with no net moment. Spins are opposed in all of the Mn1–Mn2 pairs at 3.44 Å and in all at 4.53 Å. The moments within atomic spheres, whose radii are about 0.4 of each atom's shortest bond and so grow with it, are Mn1 3.86, Mn2 −4.02 μB.", "This is the lowest state found from 11 collinear starts. On the structure relaxed from parallel spins, rougher runs with fewer k-points give the states these energies in meV per Mn, by the share of pairs that are opposed: this order (all of Mn1–Mn2 at 3.45 Å, all at 4.50 Å and none of Mn1–Mn1 at 6.20 Å), −33; all of Mn1–Mn2 at 3.45 Å, none at 4.50 Å and all of Mn1–Mn1 at 6.20 Å, −30; 2/3 of Mn1–Mn2 at 3.45 Å, all at 4.50 Å and 1/3 of Mn1–Mn1 at 6.20 Å, −25; parallel, 0. With each relaxed and with the full k-points, this state lies 34 meV per Mn below parallel spins. The list leaves out further states, from −25 up.", "Band gap (revPBE): 0.86 eV, from the top of the valence bands at M in the spin of the negative moments to the bottom of the conduction bands at M in the other. The least direct gap within one spin is 0.95 eV, at M."]}, "run_times": {"this_calculation": ["revPBE single point, 22 runs (26 atoms, spin-polarised): from 14 s (75 k-points, light settings) to 53 s (192 k-points) on 4 vCPUs (AMD EPYC), summing to 8.8 min.", "revPBE single point, 14 runs (spin-polarised): from 13 s (26 atoms, 196 k-points) to 67 s (52 atoms, 96 k-points) on 16 vCPUs, summing to 8.3 min.", "revPBE relaxation, 8 runs (spin-polarised): from 12 s (26 atoms, 48 k-points, 7 steps) to 2.0 min (26 atoms, 144 k-points, 14 steps) on 16 vCPUs, summing to 4.3 min.", "revPBE single point with band energies, 3 runs (26 atoms, 196 k-points, spin-polarised): from 15 s (bands at 10 k-points) to 25 s (bands at 61 k-points) on 16 vCPUs (AMD EPYC), summing to 56 s.", "Together these used 4.2 vCPU-hours."]}}